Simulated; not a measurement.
{"property": "migration barrier of a dopant or an impurity", "host": "GeO2", "host_structure": "rutile", "guest": "Ti", "defect": "interstitial Ti", "charge": 4, "unpaired_electrons": 0, "choice_of_charge": "A rough first look in r²SCAN tried the charges +4, +3 and +2. This one was taken as the lowest of those over part of the gap. It needn't be the stable one at a given Fermi level.", "definition": "The highest point of the lowest path that was found on which the guest can travel without end in at least one direction, counted from the defect's lowest form (a form is a relaxed local minimum), at a fixed charge and spin. As for diffusion in equilibrium, the path needn't pass through that form, though a guest that starts there has to get out of it first. The guest may take a host atom's site while that atom stays beside it (within 3.3 Å for the lowest form, unless the path has a lower one, and about 4.7 Å on the way, or 0.3 Å more in the larger cell). It leaves out the energy to form the defect, and any trapping at others.", "method": "Plane-wave PAW DFT in our DFT code, on the host's r²SCAN lattice, with the supercell fixed and all atoms free. Forms were relaxed from many starts and joined by climbing-image elastic bands, in r²SCAN at 420 eV, in 96 sites with one mean-value k-point. The search then went on from its low forms and hops in 288 sites with one mean-value k-point. In all it took 100 relaxations and 59 bands in r²SCAN. r²SCAN's barrier is from single points on the deciding structures, at 520 eV with 2×2×2 k-points. HSE06's adds to each of those the change from r²SCAN to HSE06 in the 96-site cell, where both relaxed the forms and the bands. HSE06 had no search of its own. The barrier has no spin polarisation. Single points at 420 eV, with the searches' k-points, then tested the lowest form and the highest saddle against r²SCAN's triplet and, if that lay under 2.5 eV above, against a start with opposite spins. Warnings about magnetism can come from those. A charged cell has a uniform background, and no correction, which would nearly cancel in a barrier. There is no zero-point, thermal, spin–orbit or added dispersion term.", "known_errors": "Against measured barriers of interstitials, r²SCAN missed 13 in covalent semiconductors, mostly silicon, by 0.11 eV on average (at worst 0.75 too low); 5 of H, Li and He in TiO₂, SnO₂ and In₂O₃ by 0.42 eV on average (at worst 1.15 too low); and 10 loosely measured ones, most in nitrides, by 0.43 eV on average (at worst 1.15 too low). HSE06 did about as well. None was of a halogen or in HfO₂, ZrO₂ or Al₂O₃, and a measured barrier can include trapping or be along a harder direction. The search can miss a lower form or path. A second one, with other random starts and twice the effort, moved 3 of 97 barriers by over 0.1 eV. VASP, on the same structures, came within 0.02 eV of 18 r²SCAN barriers of closed-shell defects in hosts with a gap, on average, and 0.11 at worst.", "doubts": ["Some of these results are doubtful; see the notes after them."], "migration_barrier_eV": {"r2SCAN": 0.89, "HSE06": 0.91}, "r2SCAN_barrier_is_for_travel": "along [0 0 1]", "directions": {"about": "These are r²SCAN's as relaxed, and those by extent count from form A. Directions and planes are in the conventional cell, and stand for their equivalents, which together may span more dimensions than one path does. All but the lowest had a lighter search, and so are upper bounds.", "r2SCAN_barriers_by_extent_of_travel_eV": {"along [0 0 1]": 0.89, "in all three dimensions": 0.95}, "if_it_never_rests_on_a_host_site": {"r2SCAN_barrier_eV": 0.77, "from_a_form_whose_r2SCAN_energy_is_eV": 0.12, "which_is": "Ti between the sites. Nearest to the guest are 4 O at 1.79 to 1.91 Å."}}, "path": {"about": "Structures and energies here are r²SCAN's as relaxed, before the final single points, and energies count from form A. A letter stands for all of a form's copies by symmetry, and a hop may be taken either way. Up to five of the lowest forms are listed, with those on the path. Other atoms than those named may lie well off their sites.", "forms": {"A": {"r2SCAN_energy_eV": 0.0, "is": "Ti 0.6 Å from a site of Ge, with a displaced Ge atom 2.7 Å from it. Nearest to the guest are 3 O at 1.79 to 1.80 Å and 2 O at 2.17 Å."}, "B": {"r2SCAN_energy_eV": 0.12, "is": "Ti between the sites. Nearest to the guest are 4 O at 1.79 to 1.91 Å."}, "C": {"r2SCAN_energy_eV": 0.16, "is": "Ti 0.3 Å from a site of Ge, with a displaced Ge atom 2.9 Å from it. Nearest to the guest are 6 O at 1.80 to 2.21 Å."}, "D": {"r2SCAN_energy_eV": 0.84, "is": "Ti between the sites. Nearest to the guest are 6 O at 1.85 to 1.97 Å."}}, "hops": [{"hop": 1, "between": ["D", "D"], "largest_moves": "Ti by 1.4 Å", "r2SCAN_energies_along_it_eV": [0.84, 0.88, 0.89, 0.88, 0.84], "is_the_highest": true}], "a_sequence_of_hops_that_repeats": [1], "at_the_highest_saddle": "Nearest to the guest are 4 O at 1.84 Å.", "r2SCAN_top_of_the_lowest_path_found_that_passes_through_A_as_relaxed_eV": 0.95}, "r2SCAN_as_relaxed_by_sites_in_the_supercell_eV": {"96": 0.93, "288": 0.89, "96, for the larger cell's form and saddle": 0.93}, "structures": {"about": "The cells are the host's r²SCAN ones. The atoms are those within 4.5 Å of the guest, in Å from it, as r²SCAN relaxed them. The saddle needn't lie beside the lowest form.", "space_group": "P4_2/mnm (136)", "conventional_cell_ang": [[4.41, 0.0, 0.0], [0.0, 4.41, 0.0], [0.0, 0.0, 2.87]], "supercell_ang": [[8.821, 8.821, 8.609], [8.821, -8.821, -8.609], [-8.821, 8.821, -8.609]], "lowest_form": ["Ti 0.00 0.00 0.00", "O -0.87 -1.56 0.00", "O -0.35 0.80 1.58", "O -0.35 0.80 -1.58", "O 1.50 -0.87 -1.30", "O 1.50 -0.87 1.30", "O 1.80 1.39 0.00", "O -2.35 1.14 0.00", "Ge 2.68 -0.15 0.00", "Ge 0.58 -0.10 -2.90", "Ge 0.58 -0.10 2.90", "O -0.79 2.95 0.00", "Ge -1.72 2.19 1.47", "Ge -1.72 2.19 -1.47", "O -0.74 -1.49 -2.82", "O -0.74 -1.49 2.83", "Ge -1.72 -2.41 -1.46", "Ge -1.72 -2.41 1.46", "O -2.99 -0.99 -1.44", "O -2.99 -0.99 1.44", "O 1.92 1.27 -2.82", "O 1.92 1.27 2.82", "O 1.87 -3.24 0.00", "Ge 2.72 2.33 -1.48", "Ge 2.72 2.33 1.48", "Ge -3.87 -0.16 0.00", "O -0.33 -3.71 -1.43", "O -0.33 -3.71 1.43", "O 3.65 -1.64 0.00", "O -2.52 1.26 -2.87", "O -2.52 1.26 2.87", "O 1.36 3.51 -1.43", "O 1.36 3.51 1.43", "Ge 2.76 -2.57 1.48", "Ge 2.76 -2.57 -1.48", "O -2.55 -3.23 0.00", "O 3.98 0.61 -1.26", "O 3.98 0.61 1.26", "O -0.82 2.99 -2.88", "O -0.82 2.99 2.88", "O -0.28 0.74 -4.30", "O -0.28 0.74 4.30", "Ge 0.49 4.39 0.00"], "highest_saddle": ["Ti 0.00 0.00 0.00", "O 1.49 -0.86 -0.66", "O -1.49 0.86 -0.66", "O 0.86 1.48 0.66", "O -0.86 -1.48 0.66", "O 0.77 1.31 -1.97", "O -0.77 -1.31 -1.97", "O -1.31 0.77 1.98", "O 1.32 -0.77 1.98", "Ge -0.06 -2.62 -0.75", "Ge 0.06 2.62 -0.75", "Ge -2.62 0.06 0.76", "Ge 2.62 -0.06 0.76", "Ge -2.33 -0.01 -2.16", "Ge 2.33 0.01 -2.16", "Ge -0.01 2.33 2.17", "Ge 0.01 -2.33 2.17", "O 3.13 0.88 -0.70", "O -3.13 -0.88 -0.70", "O -0.88 3.13 0.71", "O 0.88 -3.13 0.71", "O -1.35 0.83 -3.52", "O 1.35 -0.83 -3.52", "O 0.83 1.35 3.53", "O -0.83 -1.35 3.53", "O -0.90 3.10 -2.17", "O 0.90 -3.10 -2.17", "O -3.10 -0.90 2.17", "O 3.10 0.90 2.17", "O 1.45 3.67 -0.71", "O -1.45 -3.67 -0.71", "O -3.67 1.45 0.72", "O 3.67 -1.45 0.72", "Ge -0.01 2.18 -3.56", "Ge 0.01 -2.18 -3.56", "Ge -2.18 -0.01 3.57", "Ge 2.18 0.01 3.57", "O -3.59 1.36 -2.12", "O 3.59 -1.36 -2.12", "O 1.36 3.58 2.13", "O -1.36 -3.58 2.13"]}, "notes_on_the_results": {"doubts": ["In r²SCAN a form with the displaced host atom further from the guest, or the host further rearranged, lies up to 0.3 eV below the lowest compact form. It isn't the zero here, so the barrier may be too low by that much, or the defect may break up before it travels."]}, "warnings_in_any_run_including_those_set_aside": {"cutoff_below_recommended": "The cutoff of 420 eV is below the recommended 500 eV.", "changed_orbitals": "An atom's p, d or f electrons moved to other orbitals or atoms between two SCF runs.", "neb_end_point": "The first end point is at least 0.263 eV higher than another geometry on the same side of the energy maximum, so the barrier from this end point is underestimated.", "lost_moment": "An atom or the cell lost its initial magnetic moment."}, "run_times": ["a first look at one charge, with several r²SCAN relaxations side by side, in our DFT code (97 atoms): 448 s on 16 vCPUs (AMD EPYC).", "a stretch of the search, which is many r²SCAN relaxations and elastic bands, in our DFT code, 2 runs (97 to 289 atoms): 4,727 to 5,103 s each on 16 vCPUs (AMD EPYC).", "r²SCAN single point, in our DFT code, 2 runs (97 atoms): 15 to 26 s each on 16 vCPUs (AMD EPYC).", "r²SCAN single point, at the higher cutoff and on the finer mesh, in our DFT code, 6 runs (289 atoms): 308 to 395 s each on 16 vCPUs (AMD EPYC).", "relaxations in r²SCAN and then in HSE06, in our DFT code, 3 runs (97 atoms): 64 to 93 s each on 16 vCPUs (AMD EPYC).", "elastic bands in r²SCAN and then in HSE06, with their ends' relaxations, in our DFT code, 3 runs (97 atoms): 278 to 387 s each on 16 vCPUs (AMD EPYC).", "HSE06 single point, in our DFT code (97 atoms): 78 s on 16 vCPUs (AMD EPYC).", "r²SCAN single points that test a closed shell against spin-polarised states, in our DFT code, 3 runs (97 to 289 atoms): 60 to 575 s each on 16 vCPUs (AMD EPYC)."]}